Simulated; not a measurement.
{"formula": "BaV2O6·H2O", "space_group": "P2_12_12_1", "property": "the band gap as a Kohn–Sham gap plus an explicit derivative discontinuity", "method": {"name": "the GLLB-SC potential, starting from the crystal as relaxed in r²SCAN", "program": "GPAW 26.7.0", "run_in": "GLLB-SC", "in_general": "Kuisma and colleagues' potential (2010) models exact exchange, and jumps when an electron is added. It runs self-consistently on the ground state's structure, in any antiferromagnetic order, without spin–orbit coupling. Against measured gaps (Tran and Blaha's list, 2017), at measured cells, ours err by 0.35 eV without bias for 29 common s–p semiconductors. They average 0.8 eV too high for 19 wide-gap insulators, and 0.9 too low for four copper(I) compounds. GPAW gives the levels and the discontinuity, and our own scripts find the band edges. Any check in JDFTx uses pseudopotentials from an atomic solver of our own, since it can't read GPAW's files."}, "values": {"band_gap_in_GLLB-SC_in_eV": 5.0, "excess_of_the_least_direct_gap_over_the_band_gap_in_GLLB-SC_in_eV": 0.01}, "structure": {"cell": {"a": 7.39, "b": 8.996, "c": 9.797}, "sites": [["Ba", "4a", 0.237, 0.1051, 0.4737], ["V", "4a", 0.0308, 0.7708, 0.6769], ["V", "4a", 0.2215, 0.4971, 0.4918], ["O", "4a", 0.0075, 0.2373, 0.6607], ["O", "4a", 0.0558, 0.5956, 0.5911], ["O", "4a", 0.1023, 0.3818, 0.3954], ["O", "4a", 0.1051, 0.8598, 0.3353], ["O", "4a", 0.1419, 0.6041, 0.0848], ["O", "4a", 0.1573, 0.3734, 0.8896], ["O", "4a", 0.2139, 0.8733, 0.6705], ["H", "4a", 0.0156, 0.8719, 0.2628], ["H", "4a", 0.152, 0.7599, 0.3258]], "relaxed_in": "r²SCAN", "starting_structure": "one from the Crystallography Open Database (Avtamonova et al., Izvestiya Akademii Nauk SSSR, Neorganicheskie Materialy, 1988), to which we added H by geometry"}, "notes_on_the_results": {"notes": ["Band gap in GLLB-SC, by GPAW, on the structure that r²SCAN gave: 5.00 eV, indirect, from Γ to the zone-boundary point k = (0.5, 0.5, 0). The least direct gap is 5.01 eV, at Γ. Here k is in the reciprocal axes of the conventional cell.", "The Kohn–Sham levels lie 3.89 eV apart, and the derivative discontinuity raises the empty ones by 1.11 eV.", "Band gap in r²SCAN itself, by our DFT code in the ground state: 3.53 eV, indirect, from Γ to the zone-boundary point k = (0.5, 0.5, 0)."]}, "run_times": {"this_calculation": ["GPAW, GLLB-SC ground state and band-edge search (48 atoms, 3×3×3 k-mesh): 68 min on 16 vCPUs (AMD EPYC)."]}}